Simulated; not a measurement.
{"material": "amorphous La₇₃Y₁₈Ba₉ oxide", "nominal_atomic_percent": {"Ba": 3.67, "La": 29.74, "O": 59.27, "Y": 7.33}, "how_its_cells_were_made": "The learned potential PET-MAD-S 1.6 cooled 6 melts of about 98 atoms (starting temperature 3600 to 4200 K) at 83 to 720 K/ps, with its pressure corrected to DFT's, to 45% of their starting temperature, and then to 300 K in a few ps. VASP, in r²SCAN+rVV10 without spin, then relaxed each glass's atoms and volume at 0 K. Springs kept the hot anions from pairing. So fast a quench leaves more disorder than a real glass has, and the composition may really crystallise or unmix.", "cell": "Number 1 of 6. One cell's values scatter about the glass's.", "atoms_in_the_cell": {"Ba": 4, "La": 29, "O": 58, "Y": 7}, "structure": {"method": "A learned potential's quench, last relaxed in r²SCAN+rVV10 by our DFT code.", "cubic_cell_side_angstrom": 12.052, "positions_angstrom": {"Ba": [[0.9, 11.49, 1.01], [3.82, 1.89, 7.46], [5.92, 10.85, 1.05], [2.79, 3.36, 11.15]], "La": [[6.99, 4.75, 4.98], [3.31, 11.62, 10.45], [0.59, 7.47, 6.56], [2.92, 8.12, 0.94], [8.4, 1.89, 3.31], [3.91, 1.8, 3.12], [8.92, 8.29, 11.56], [6.45, 9.02, 9.2], [6.21, 11.25, 5.49], [0.86, 1.75, 4.94], [9.66, 10.46, 9.02], [11.62, 2.87, 1.96], [9.52, 6.03, 8.47], [8.83, 8.86, 6.32], [9.27, 1.46, 6.88], [10.45, 5.02, 4.93], [3.29, 9.07, 7.89], [2.62, 10.62, 4.4], [11.58, 8.39, 2.51], [3.54, 5.46, 7.7], [4.94, 5.05, 1.97], [0.35, 11.2, 7.3], [5.61, 6.0, 10.65], [9.9, 2.54, 10.54], [1.92, 5.43, 3.73], [11.99, 5.58, 11.7], [4.95, 7.6, 4.82], [6.84, 0.32, 9.43], [8.47, 5.1, 1.47]], "O": [[1.66, 1.4, 2.54], [2.1, 3.74, 7.15], [8.28, 0.05, 4.75], [11.48, 5.43, 7.06], [3.8, 7.1, 2.94], [6.64, 7.98, 11.32], [5.35, 0.62, 11.26], [3.43, 10.24, 0.3], [7.43, 2.46, 10.31], [12.04, 6.8, 4.27], [0.44, 11.47, 4.91], [10.66, 6.98, 10.36], [8.57, 8.27, 8.76], [1.72, 7.31, 8.67], [9.32, 0.66, 9.13], [3.81, 4.05, 3.81], [10.72, 1.36, 3.71], [7.45, 10.5, 7.53], [7.86, 0.93, 1.11], [0.2, 3.84, 10.18], [9.7, 3.97, 2.95], [11.35, 8.93, 7.99], [3.8, 6.0, 0.09], [6.99, 9.06, 4.78], [6.67, 1.61, 7.48], [6.85, 6.47, 3.17], [1.67, 9.6, 6.33], [8.2, 9.72, 1.41], [6.74, 3.46, 2.9], [5.03, 11.75, 3.44], [1.62, 9.38, 2.62], [11.75, 1.6, 7.02], [8.72, 6.44, 6.02], [4.84, 7.41, 8.62], [0.77, 7.86, 0.12], [9.57, 7.2, 1.62], [10.85, 10.69, 2.11], [0.29, 3.86, 4.22], [4.73, 4.05, 9.38], [1.65, 10.24, 9.31], [4.39, 2.81, 1.08], [3.0, 0.77, 5.31], [6.57, 4.61, 0.25], [10.9, 1.12, 0.25], [1.03, 4.75, 1.56], [2.94, 6.82, 5.87], [7.56, 5.42, 9.38], [2.49, 1.43, 9.55], [7.93, 10.57, 10.69], [10.71, 9.97, 11.09], [10.2, 4.17, 0.21], [8.6, 3.27, 5.45], [4.39, 9.62, 5.71], [9.89, 9.01, 4.2], [10.21, 11.1, 6.59], [5.59, 4.7, 6.73], [9.77, 3.46, 8.35], [4.76, 10.8, 8.85]], "Y": [[10.42, 11.28, 4.26], [8.15, 8.34, 3.02], [0.12, 3.55, 8.03], [9.48, 11.45, 0.51], [6.73, 3.66, 8.49], [0.32, 8.55, 10.01], [6.37, 2.33, 0.19]]}}, "density": {"method": "The volume that VASP's r²SCAN+rVV10 gave after the learned potential's quench.", "known_error": "It was 4% from the measured density (root mean square) in 45 oxide glasses and dense films.", "g_per_cm3": 5.81}, "thermal_conductivity": {"method": "Calculated by the harmonic theory of Allen and Feldman, in r²SCAN+rVV10 without spin, by our plane-wave PAW DFT code. That relaxed the cell's atoms again at its volume, to 0.003 eV/Å, and found its force constants by perturbation theory, at 500 eV and Γ. They were interpolated to 4×4×4 wavevectors, with the long-ranged forces of the Born charges. A mode's diffusivity sums its couplings to the others by the heat flux, and we gave that sum's delta function a Gaussian's standard deviation of 0.8 meV, which is four spacings of the lower half of the modes. The modes have Bose–Einstein statistics, and the structure is frozen at every temperature. Anharmonicity, the long free paths of sound waves, any electrons' heat and a film's interfaces are left out.", "known_error": "It usually reads low, and it failed its check on films. For about 55 bulk oxide glasses at room temperature, it gave a median 0.8 of the measured value, and 0.65 to 1.1 for eight in ten. About a quarter of those were measured as diffusivities, which we multiplied by our own heat capacities. For 19 oxide and nitride films the median was 0.8 too, but that range was 0.5 to 1.6, and it predicted the changes between one laboratory's films no better than assuming none. In–Zn and In–Ga–Zn oxides read 0.45 to 0.75, and no oxide of Hf or Zr could be checked. Other temperatures are nearly unchecked, and the cold values can be much lower still, as Si₃N₄'s was at 100 K.", "at_300_k_w_per_m_k": 0.678, "along_x_y_and_z_at_300_k_w_per_m_k": [0.658, 0.685, 0.692], "by_temperature_w_per_m_k": {"100 K": 0.413, "150 K": 0.533, "200 K": 0.605, "250 K": 0.65, "300 K": 0.678, "400 K": 0.71, "500 K": 0.727, "600 K": 0.737}}, "dielectric_response": {"method": "Perturbation theory in r²SCAN+rVV10 by our DFT code, on a shifted 2×2×2 mesh, with the ions' part from the harmonic modes at Γ. One soft mode can dominate that part in a cell.", "known_error": "These weren't themselves checked against measurements. In 356 oxide cells both constants were a median 2% above those of a method in VASP, whose static constant erred by about 25% against measured oxides. That one was 1.6 to 1.8 times too high for five of nine films with much La or Zr, and only 0.4 to 0.6 of the four highest measured constants, those of Nb₂O₅, SrTa₂O₆, LaLuO₃ and a bismuth borate.", "electronic_dielectric_constant": 4.11, "static_dielectric_constant": 22.2, "mean_born_charges_e": {"Ba": 2.68, "La": 3.98, "O": -2.62, "Y": 3.66}}, "notes_on_the_results": {"remarks": ["1 of the 6 melts showed Bragg peaks at first, and ended amorphous only when cooled again, faster."]}, "run_times": ["r²SCAN+rVV10 relaxation, perturbation theory with a field and Allen–Feldman sums in our DFT code (98 atoms): 756 s on 16 vCPUs (AMD EPYC)."]}